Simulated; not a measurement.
{"formula": "Ba2RhZn2", "space_group": "C2/m", "property": "orbital make-up of the electronic states", "method": {"name": "r²SCAN, with Löwdin's projections of the states", "program": "our DFT code", "known_error": "In our tests on 61 crystals, our DFT code and VASP agreed within 0.05 eV on a centre and 1 point on a share nine times in ten, but another choice of orbitals often changes a share by 10 to 60% of itself, and typically moves a centre by 0.1 eV, or by 0.3 for an early metal's d and 0.7 for a metal's p."}, "notes": ["Our DFT code projects the states on free atoms' orbitals, made orthogonal by Löwdin's method, and our own script averages over energy, so counts and shares are approximate.", "A shell's centre is the mean energy of the middle 80% of its filled states, over all its element's atoms, and its marks are the means around their 10% and 90% points. Its count includes its share of the bonds, so a formally empty shell has one too.", "In our tests against measurement (in arXiv:1505.05245 and arXiv:2007.11150), r²SCAN put the d states of Zn and Cd 1.6 to 3.2 eV too high.", "Energies are from the Fermi level, and states are counted down to −12 eV, or −17 for Ba 5p and Zn 3d. A shell may have gaps between its marks, so its centre is a mean and needn't be a level. Weight in a distant band can pull a mark far out, and the centre too.", "Densities of states are of both spins, and are converged to about 5%, except beside narrow peaks and in dips. Those at the Fermi level are averaged over about 0.1 eV, so beside a steep edge they take in its tail.", "The rest of the states lies in shells that aren't named, such as most elements' outer s, or in no orbital, as between the atoms. Most metals' empty p shells aren't projected on, so their neighbours' counts and shares take in part of that weight.", "The empty d shell of Ba is projected on for the shares, and not for the counts.", "The d shell of Ba is wide enough to take in part of the neighbours' states, so its weight at the Fermi level can be too high.", "These states are calculated without spin–orbit coupling, which would split Ba 5p."], "values": {"filled_shells": {"Ba 5p": {"electrons_per_atom": 6.0, "centre_eV": -13.95, "lower_mark_eV": -14.2, "upper_mark_eV": -13.7}, "Rh 4d": {"electrons_per_atom": 9.0, "centre_eV": -1.78, "lower_mark_eV": -2.8, "upper_mark_eV": -1.2}, "Zn 3d": {"electrons_per_atom": 10.0, "centre_eV": -7.3, "lower_mark_eV": -7.4, "upper_mark_eV": -7.2}}, "states_at_the_fermi_level_per_eV_per_atom": 0.65, "mean_states_per_eV_per_atom_in_ranges_from_the_fermi_level": {"−1.5 to 0 eV": 0.54, "−0.3 to 0 eV": 0.61, "0 to 0.3 eV": 0.57, "0 to 1.5 eV": 0.84}, "shares_at_the_fermi_level_percent": {"Ba 5d": 54, "Rh 4d": 14, "Zn 3d": 1, "the rest": 32}, "states_at_the_fermi_level_per_eV_per_atom_of_its_element": {"Ba 5d": 0.88, "Rh 4d": 0.44, "Zn 3d": 0.008}}, "structure": {"cell": {"a": 12.24, "b": 4.309, "c": 12.25, "beta": 113.42}, "sites": [["Ba", "4i", 0.0898, 0, 0.3849], ["Ba", "4i", 0.2977, 0, 0.8718], ["Rh", "4i", 0.4303, 0, 0.187], ["Zn", "4i", 0.0345, 0, 0.9052], ["Zn", "4i", 0.3712, 0, 0.3577]], "relaxed_in": "r²SCAN", "starting_structure": "a calculated one from the Alexandria database"}, "ground_state": {"method": "r²SCAN", "program": "our DFT code", "energy_above_hull_meV_per_atom": 50, "magnetic_order": "none"}, "notes_on_the_results": {"notes": ["Within 1.5 eV of the Fermi level the density of states, per eV and atom and averaged over about 0.1 eV, is highest (1.85) at the lower end of that range. Within 1.5 eV of the Fermi level it is lowest (0.25) at −0.70 eV."]}, "run_times": {"this_property": ["Our DFT code, r²SCAN single point with density of states, 2 runs (10 atoms, 9×9×9 k-mesh, 17×17×17 k-mesh for the density of states): 2.9 to 3.2 min each on 16 vCPUs (AMD EPYC).", "Of these, the runs added for the analysis of the shells (methods run: r²SCAN) used 51 vCPU-minutes.", "Of these, the runs added for the analysis of the Fermi level (methods run: r²SCAN) used 46 vCPU-minutes.", "A calculation may also rest on runs that weren't added for it."]}}